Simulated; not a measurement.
{"material": "amorphous Al₁O₁.₀₉N₀.₂₇ on monolayer WS₂", "family": "amorphous insulators on monolayer channels", "design": {"channel": "WS2", "host": "Al", "guest": null, "share": 0.4, "nitrogen": 0.2}, "what": "one periodic stack of amorphous Al₁O₁.₀₉N₀.₂₇ and monolayer WS₂, with two interfaces", "formula": "Al59W12H8N17O67S24", "method": "A stack is periodic, with one perfect trigonal prismatic sheet of 12 formula units between the two faces of a film of the insulator. The film was melted and quenched alone by the learned potential PET-MAD, with every mass set to 25 u, and four hydrogens on each face, which extra anions balance (two H₂O in an oxide). Restraints kept it within 21 Å, the anions apart, and each hydrogen on an anion near its face. That potential, with D3's dispersion, laid the sheet on the film and set the stack's height. Then r²SCAN+rVV10 relaxed its atoms for up to about eight steps at Γ, and r²SCAN at one other k-point lined up the sheet and the film's middle by the potentials at their atoms. The insulator's edges are medians over 6 cells of the glass alone, which PET-MAD quenched and r²SCAN relaxed. They are from PBE0 with 1/ε∞ of exact exchange, in one snapshot of PET-MAD's zero-point and 300 K vibrations. The sheet is cut from the 2H crystal, as r²SCAN+rVV10 relaxes that. Its edges are the free sheet's in HSE06, each moved as spin–orbit coupling moves r²SCAN's. The code is our DFT code, but for the crystal, the spin–orbit shifts and the glass's ε∞, which are VASP's.", "check_against_measurements": {"summary": "This method failed its check, against 20 barriers for holes by photoemission on MoS₂ and WS₂ of one or more layers. A change of insulator was 1.31 eV off (root mean square), where 0.5 was allowed and predicting no change gives 1.28. The values were 1.0 eV off, and the worst, one each of TiO₂ and ZnO, 2.5 eV. Three changes of channel on silica were 0.95 eV off, against 0.57. Six conduction edges by internal photoemission were from 0.4 eV too low to 1.4 eV too high. These figures are from before hydrogen was tethered to the anions in the melt. The channel's gap, which the barrier for electrons subtracts, is unchecked, as are the density, the permittivity and the bonds.", "properties": {}}, "caveats": ["The barriers rest on the dipoles of the film's faces, which the potential and the assumed amount of hydrogen set, and the standard errors leave that out. The potential feels no long-range field, and nothing keeps a film unpolarised. So a stack's barriers are for the film's middle, between faces whose own can differ by 2 eV. An insulator that is grown on a sheet may meet it quite differently, and its screening of the sheet's gap isn't included.", "A stack has a gap if r²SCAN gives it over 0.3 eV at its one k-point. The others are averaged in, and the mean is unsound if they are the majority.", "By our own rule, a cell is partly crystallised if its cations' strongest Bragg peak is over half a perfect crystal's. Glassy ones have 0.15 to 0.4 of it, and some lie between.", "The hybrid's gaps of these glasses can miss those of real films by about 2 eV either way. Silica's is 9.9 eV against a measured 8.9 (Afanas'ev and Stesmans, 2000).", "The quick quench leaves defects in some films, such as molecules of water, or silicon with under four anions."], "against_photoemission": "This very pair wasn't compared. In the check's Al₂O₃ on monolayer WS₂, the barrier for holes is 0.32 eV above one group's measured value. Nitrogen moves the valence edge, and this design may miss by another amount.", "this_stack": {"electron_barrier_ev": 2.068, "hole_barrier_ev": 1.769, "r2scan_gap_at_one_k_point_ev": 1.434}, "mean_of_all_stacks": {"electron_barrier_ev": 1.687, "hole_barrier_ev": 2.151, "percent_with_a_gap": 100.0}, "partly_crystallised": false, "strongest_bragg_peak_of_the_cations": 0.204, "closest_pair_across_without_hydrogen": {"atoms": "S–O", "angstrom": 3.05}, "hydrogens_on_no_anion": 0, "oxygens_with_two_or_more_hydrogens": 0, "quench_ps": 13.8, "structure_from_learned_potential": {"lattice_angstrom": [[10.97, 0.0, 0.0], [-5.485, 9.5, 0.0], [0.0, 0.0, 26.56]], "sites_fractional": [["W", 0.1674, 0.6856, 0.0545], ["S", 0.8339, 0.3528, 0.9954], ["S", 0.8336, 0.3523, 0.1131], ["W", 0.335, 0.0187, 0.0547], ["S", 0.0013, 0.6862, 0.9958], ["S", 0.0009, 0.6859, 0.1132], ["W", 0.1675, 0.1869, 0.0543], ["S", 0.8348, 0.8522, 0.9957], ["S", 0.8347, 0.8532, 0.1132], ["W", 0.3341, 0.5191, 0.054], ["S", 0.001, 0.1862, 0.9952], ["S", 0.0008, 0.1863, 0.113], ["W", 0.5011, 0.8524, 0.0549], ["S", 0.1676, 0.5194, 0.9955], ["S", 0.1676, 0.519, 0.113], ["W", 0.5007, 0.3521, 0.0541], ["S", 0.1677, 0.0195, 0.9966], ["S", 0.1681, 0.0198, 0.1131], ["W", 0.6679, 0.6858, 0.0547], ["S", 0.3343, 0.3527, 0.9953], ["S", 0.3337, 0.3534, 0.1122], ["W", 0.8343, 0.0194, 0.0542], ["S", 0.502, 0.6868, 0.9963], ["S", 0.5003, 0.6848, 0.1134], ["W", 0.6675, 0.1858, 0.0542], ["S", 0.3344, 0.8515, 0.996], ["S", 0.3338, 0.8521, 0.1136], ["W", 0.8338, 0.5188, 0.0544], ["S", 0.5, 0.1848, 0.9954], ["S", 0.5009, 0.1856, 0.113], ["W", 0.0004, 0.8519, 0.0547], ["S", 0.6674, 0.5193, 0.9956], ["S", 0.6672, 0.5187, 0.1131], ["W", 0.0002, 0.3523, 0.0542], ["S", 0.667, 0.0185, 0.9954], ["S", 0.668, 0.0198, 0.1132], ["O", 0.0439, 0.8937, 0.5314], ["Al", 0.8686, 0.6532, 0.6037], ["O", 0.0684, 0.5484, 0.5999], ["N", 0.4499, 0.3283, 0.2182], ["Al", 0.0805, 0.5127, 0.3488], ["O", 0.3218, 0.2738, 0.3202], ["O", 0.2591, 0.3129, 0.416], ["O", 0.7912, 0.492, 0.5671], ["Al", 0.9072, 0.3234, 0.7213], ["O", 0.2261, 0.9221, 0.8946], ["O", 0.0986, 0.9563, 0.346], ["O", 0.9999, 0.4989, 0.8113], ["O", 0.466, 0.8723, 0.2689], ["Al", 0.0288, 0.5883, 0.6601], ["N", 0.1777, 0.0802, 0.8016], ["O", 0.8143, 0.8618, 0.3765], ["Al", 0.9568, 0.8203, 0.376], ["Al", 0.6863, 0.1096, 0.652], ["O", 0.6333, 0.0871, 0.7884], ["Al", 0.5924, 0.1818, 0.7454], ["O", 0.9722, 0.3059, 0.5557], ["Al", 0.3088, 0.4936, 0.8397], ["O", 0.7023, 0.3049, 0.3931], ["Al", 0.422, 0.665, 0.4971], ["Al", 0.5192, 0.4052, 0.7755], ["Al", 0.265, 0.0998, 0.3434], ["O", 0.3274, 0.6656, 0.4425], ["N", 0.21, 0.9557, 0.702], ["Al", 0.4058, 0.0261, 0.4217], ["O", 0.4716, 0.2145, 0.568], ["N", 0.377, 0.5308, 0.2897], ["O", 0.8405, 0.5478, 0.66], ["Al", 0.5084, 0.8326, 0.5949], ["O", 0.5757, 0.7301, 0.7743], ["N", 0.2455, 0.2749, 0.5274], ["Al", 0.3373, 0.4192, 0.3556], ["O", 0.7498, 0.5228, 0.4473], ["O", 0.8336, 0.9695, 0.7547], ["Al", 0.6562, 0.3132, 0.4577], ["Al", 0.3944, 0.7103, 0.2993], ["Al", 0.526, 0.5712, 0.6635], ["O", 0.2581, 0.8648, 0.4367], ["O", 0.2158, 0.0984, 0.605], ["Al", 0.7796, 0.8678, 0.6315], ["Al", 0.1737, 0.3834, 0.5541], ["O", 0.0581, 0.6501, 0.7234], ["Al", 0.4122, 0.6775, 0.7479], ["O", 0.8116, 0.3239, 0.8606], ["Al", 0.8232, 0.9827, 0.4231], ["O", 0.3663, 0.3958, 0.8017], ["Al", 0.6326, 0.3503, 0.5967], ["N", 0.1552, 0.227, 0.7225], ["Al", 0.35, 0.2898, 0.5887], ["Al", 0.7623, 0.4547, 0.3467], ["N", 0.777, 0.7457, 0.5822], ["O", 0.8972, 0.4018, 0.3305], ["N", 0.0571, 0.7667, 0.622], ["O", 0.5073, 0.8393, 0.5265], ["O", 0.8521, 0.1649, 0.6855], ["O", 0.5065, 0.3381, 0.4667], ["Al", 0.153, 0.5629, 0.4728], ["N", 0.5476, 0.607, 0.5004], ["O", 0.5019, 0.6715, 0.607], ["O", 0.9277, 0.239, 0.7754], ["O", 0.3781, 0.5525, 0.897], ["Al", 0.9692, 0.3222, 0.8357], ["O", 0.8619, 0.1158, 0.8541], ["Al", 0.1419, 0.8579, 0.4856], ["N", 0.5308, 0.1012, 0.4749], ["O", 0.0812, 0.3727, 0.4696], ["Al", 0.1529, 0.6489, 0.7791], ["O", 0.6744, 0.0822, 0.3299], ["O", 0.9555, 0.0448, 0.5647], ["O", 0.2803, 0.5992, 0.797], ["O", 0.6401, 0.931, 0.4274], ["O", 0.0663, 0.4406, 0.6911], ["O", 0.8133, 0.6439, 0.3509], ["Al", 0.3202, 0.2404, 0.4631], ["N", 0.0509, 0.6336, 0.5106], ["O", 0.9945, 0.784, 0.437], ["O", 0.6784, 0.7478, 0.6799], ["Al", 0.465, 0.2868, 0.2818], ["N", 0.2359, 0.675, 0.331], ["O", 0.4402, 0.9388, 0.3696], ["O", 0.6724, 0.4665, 0.8118], ["Al", 0.4848, 0.0095, 0.3041], ["O", 0.3379, 0.7829, 0.733], ["Al", 0.0574, 0.8063, 0.7396], ["Al", 0.2033, 0.3936, 0.6811], ["O", 0.1324, 0.7978, 0.7997], ["O", 0.3677, 0.8384, 0.6261], ["Al", 0.6693, 0.6893, 0.3584], ["O", 0.6298, 0.3952, 0.3042], ["Al", 0.8003, 0.2336, 0.3638], ["O", 0.2582, 0.561, 0.5303], ["Al", 0.3583, 0.9055, 0.6861], ["Al", 0.5918, 0.9192, 0.3648], ["O", 0.371, 0.5439, 0.6997], ["N", 0.7672, 0.3626, 0.7409], ["Al", 0.7788, 0.0684, 0.7929], ["O", 0.1368, 0.3384, 0.842], ["Al", 0.1346, 0.0829, 0.5438], ["Al", 0.8464, 0.1184, 0.5693], ["O", 0.3493, 0.1381, 0.4016], ["O", 0.5358, 0.0632, 0.6919], ["Al", 0.1832, 0.9472, 0.8364], ["Al", 0.0953, 0.3035, 0.4108], ["O", 0.7116, 0.2537, 0.618], ["O", 0.5929, 0.5033, 0.7188], ["N", 0.6979, 0.9788, 0.6116], ["O", 0.4519, 0.2237, 0.752], ["O", 0.3978, 0.1028, 0.2986], ["O", 0.8219, 0.3587, 0.4904], ["N", 0.5305, 0.4476, 0.6119], ["O", 0.9536, 0.9638, 0.6637], ["N", 0.0588, 0.5709, 0.4124], ["Al", 0.932, 0.4615, 0.5488], ["Al", 0.7679, 0.5326, 0.7192], ["Al", 0.8973, 0.2536, 0.4779], ["Al", 0.9369, 0.6032, 0.4516], ["O", 0.7717, 0.0977, 0.5096], ["O", 0.1525, 0.3967, 0.3544], ["Al", 0.807, 0.4281, 0.8084], ["O", 0.8649, 0.7227, 0.7445], ["N", 0.8989, 0.1778, 0.4102], ["O", 0.2283, 0.3631, 0.6176], ["O", 0.2574, 0.0693, 0.4924], ["O", 0.5274, 0.536, 0.3878], ["Al", 0.8769, 0.8718, 0.5322], ["O", 0.2792, 0.8852, 0.538], ["Al", 0.2476, 0.7323, 0.3959], ["Al", 0.9619, 0.0914, 0.7082], ["Al", 0.7334, 0.781, 0.7434], ["O", 0.8507, 0.9166, 0.4752], ["Al", 0.5883, 0.6055, 0.5662], ["Al", 0.6029, 0.9856, 0.486], ["O", 0.563, 0.7629, 0.3368], ["Al", 0.4003, 0.0675, 0.5272], ["Al", 0.5848, 0.5191, 0.4518], ["Al", 0.1112, 0.9481, 0.6424], ["Al", 0.1822, 0.2469, 0.7951], ["Al", 0.261, 0.1185, 0.7381], ["Al", 0.1618, 0.7323, 0.5732], ["H", 0.4494, 0.523, 0.2678], ["H", 0.2855, 0.463, 0.2719], ["H", 0.5335, 0.3739, 0.1947], ["H", 0.3616, 0.2737, 0.1976], ["H", 0.729, 0.2359, 0.869], ["H", 0.4552, 0.6431, 0.9056], ["H", 0.2364, 0.9822, 0.9225], ["H", 0.8318, 0.0738, 0.8868]]}, "structure_after_r2scan": {"lattice_angstrom": [[10.97, 0.0, 0.0], [-5.485, 9.5, 0.0], [0.0, 0.0, 26.56]], "sites_fractional": [["W", 0.1895, 0.7147, 0.0511], ["S", 0.8565, 0.382, 0.9918], ["S", 0.856, 0.3814, 0.11], ["W", 0.3564, 0.0477, 0.0512], ["S", 0.0231, 0.7149, 0.9919], ["S", 0.0226, 0.7145, 0.1102], ["W", 0.1895, 0.2154, 0.051], ["S", 0.8561, 0.8812, 0.992], ["S", 0.8562, 0.8815, 0.1102], ["W", 0.3561, 0.5484, 0.0505], ["S", 0.0225, 0.2149, 0.9917], ["S", 0.0228, 0.2151, 0.1101], ["W", 0.5232, 0.8817, 0.0516], ["S", 0.1892, 0.5484, 0.9917], ["S", 0.1897, 0.548, 0.11], ["W", 0.5224, 0.3811, 0.0507], ["S", 0.1891, 0.0487, 0.9926], ["S", 0.1897, 0.0485, 0.1102], ["W", 0.6896, 0.7147, 0.0512], ["S", 0.3557, 0.3812, 0.9916], ["S", 0.3559, 0.3824, 0.1094], ["W", 0.8563, 0.0481, 0.0511], ["S", 0.524, 0.7162, 0.9925], ["S", 0.5224, 0.7141, 0.1103], ["W", 0.6897, 0.2148, 0.0507], ["S", 0.3571, 0.8807, 0.9925], ["S", 0.356, 0.8813, 0.1106], ["W", 0.8561, 0.5482, 0.0509], ["S", 0.5225, 0.2142, 0.9916], ["S", 0.5233, 0.2146, 0.1097], ["W", 0.0226, 0.8811, 0.0511], ["S", 0.6893, 0.5483, 0.9918], ["S", 0.689, 0.5473, 0.11], ["W", 0.0228, 0.3817, 0.0509], ["S", 0.6895, 0.0476, 0.9919], ["S", 0.6902, 0.049, 0.1103], ["O", 0.0377, 0.882, 0.5336], ["Al", 0.8623, 0.6449, 0.6043], ["O", 0.059, 0.5396, 0.6006], ["N", 0.434, 0.3198, 0.2191], ["Al", 0.0722, 0.5041, 0.3489], ["O", 0.3116, 0.2628, 0.3211], ["O", 0.2499, 0.3028, 0.4169], ["O", 0.7831, 0.483, 0.568], ["Al", 0.9035, 0.3182, 0.7225], ["O", 0.2611, 0.9455, 0.8918], ["O", 0.0892, 0.9458, 0.3469], ["O", 0.9957, 0.4936, 0.8129], ["O", 0.459, 0.8635, 0.2698], ["Al", 0.0256, 0.585, 0.6612], ["N", 0.1693, 0.0724, 0.8012], ["O", 0.8049, 0.8512, 0.3787], ["Al", 0.9475, 0.8103, 0.3771], ["Al", 0.6803, 0.1017, 0.6535], ["O", 0.6309, 0.0834, 0.7908], ["Al", 0.5887, 0.1766, 0.7476], ["O", 0.9649, 0.2964, 0.5568], ["Al", 0.3058, 0.4877, 0.8401], ["O", 0.693, 0.296, 0.3933], ["Al", 0.4157, 0.6578, 0.4979], ["Al", 0.5149, 0.3991, 0.7769], ["Al", 0.2561, 0.0893, 0.3442], ["O", 0.3209, 0.6579, 0.4433], ["N", 0.2054, 0.9491, 0.7035], ["Al", 0.3967, 0.0157, 0.4223], ["O", 0.4643, 0.2047, 0.5684], ["N", 0.3713, 0.5228, 0.291], ["O", 0.8359, 0.5412, 0.6609], ["Al", 0.5042, 0.8257, 0.5963], ["O", 0.5704, 0.7236, 0.7749], ["N", 0.2384, 0.2652, 0.5282], ["Al", 0.3284, 0.4091, 0.3563], ["O", 0.7419, 0.5125, 0.4485], ["O", 0.8291, 0.9635, 0.7557], ["Al", 0.6477, 0.3037, 0.4582], ["Al", 0.3866, 0.7016, 0.3006], ["Al", 0.5216, 0.5647, 0.6643], ["O", 0.2487, 0.8549, 0.4371], ["O", 0.2099, 0.0907, 0.6061], ["Al", 0.7775, 0.862, 0.6319], ["Al", 0.1663, 0.374, 0.5545], ["O", 0.0522, 0.645, 0.725], ["Al", 0.4067, 0.6708, 0.7486], ["O", 0.8078, 0.3168, 0.8619], ["Al", 0.8205, 0.9788, 0.4236], ["O", 0.3608, 0.3878, 0.8027], ["Al", 0.6245, 0.3406, 0.5972], ["N", 0.151, 0.2219, 0.7232], ["Al", 0.3431, 0.282, 0.5892], ["Al", 0.7525, 0.4452, 0.3464], ["N", 0.7713, 0.7382, 0.582], ["O", 0.8883, 0.3942, 0.3305], ["N", 0.0517, 0.7584, 0.6234], ["O", 0.5015, 0.8319, 0.5279], ["O", 0.8472, 0.1587, 0.6871], ["O", 0.4977, 0.3285, 0.4677], ["Al", 0.1459, 0.5536, 0.4735], ["N", 0.5448, 0.6031, 0.5008], ["O", 0.4968, 0.6638, 0.6079], ["O", 0.9247, 0.2348, 0.7769], ["O", 0.3883, 0.5629, 0.8948], ["Al", 0.9663, 0.3175, 0.8372], ["O", 0.8595, 0.1085, 0.8551], ["Al", 0.1337, 0.8494, 0.4859], ["N", 0.5225, 0.0916, 0.4754], ["O", 0.0733, 0.363, 0.4709], ["Al", 0.149, 0.6432, 0.78], ["O", 0.6668, 0.0727, 0.3311], ["O", 0.948, 0.0338, 0.5674], ["O", 0.2735, 0.5894, 0.797], ["O", 0.6361, 0.9209, 0.4295], ["O", 0.0624, 0.4359, 0.6922], ["O", 0.804, 0.6345, 0.3517], ["Al", 0.3113, 0.2294, 0.4635], ["N", 0.0418, 0.6229, 0.511], ["O", 0.9849, 0.7739, 0.4382], ["O", 0.6754, 0.7415, 0.6804], ["Al", 0.4543, 0.2765, 0.2824], ["N", 0.227, 0.6669, 0.3315], ["O", 0.4336, 0.9293, 0.3709], ["O", 0.6662, 0.4579, 0.814], ["Al", 0.4788, 0.0007, 0.3052], ["O", 0.3314, 0.7759, 0.7348], ["Al", 0.0524, 0.8012, 0.7419], ["Al", 0.1985, 0.3882, 0.6815], ["O", 0.13, 0.7926, 0.8021], ["O", 0.3715, 0.8379, 0.629], ["Al", 0.6603, 0.6798, 0.3597], ["O", 0.6198, 0.3868, 0.3039], ["Al", 0.7926, 0.2263, 0.3642], ["O", 0.2518, 0.5517, 0.5307], ["Al", 0.3552, 0.9008, 0.6882], ["Al", 0.5856, 0.9103, 0.3668], ["O", 0.3667, 0.5374, 0.7004], ["N", 0.763, 0.3569, 0.7426], ["Al", 0.7758, 0.0632, 0.7941], ["O", 0.1337, 0.3332, 0.8443], ["Al", 0.1271, 0.0731, 0.5448], ["Al", 0.8406, 0.1095, 0.5705], ["O", 0.3402, 0.1279, 0.4025], ["O", 0.5328, 0.0574, 0.6947], ["Al", 0.1895, 0.9478, 0.8359], ["Al", 0.0872, 0.296, 0.4116], ["O", 0.703, 0.245, 0.6197], ["O", 0.5884, 0.4964, 0.72], ["N", 0.6938, 0.9717, 0.613], ["O", 0.4473, 0.2174, 0.7535], ["O", 0.3904, 0.0932, 0.2995], ["O", 0.8119, 0.3468, 0.4917], ["N", 0.5238, 0.4388, 0.6128], ["O", 0.9497, 0.9559, 0.6652], ["N", 0.0516, 0.5608, 0.413], ["Al", 0.9228, 0.4507, 0.5496], ["Al", 0.7635, 0.5255, 0.72], ["Al", 0.8891, 0.2436, 0.4787], ["Al", 0.9293, 0.5932, 0.4518], ["O", 0.7643, 0.0877, 0.5109], ["O", 0.1452, 0.3885, 0.3551], ["Al", 0.8029, 0.4229, 0.8103], ["O", 0.8591, 0.7151, 0.7461], ["N", 0.8907, 0.172, 0.4105], ["O", 0.2222, 0.3558, 0.6181], ["O", 0.2487, 0.0586, 0.4932], ["O", 0.5189, 0.5256, 0.3887], ["Al", 0.8725, 0.8652, 0.5315], ["O", 0.2715, 0.8743, 0.539], ["Al", 0.2396, 0.7223, 0.3964], ["Al", 0.958, 0.0848, 0.7091], ["Al", 0.7288, 0.7746, 0.7443], ["O", 0.8794, 0.9391, 0.4751], ["Al", 0.5823, 0.5974, 0.5669], ["Al", 0.5958, 0.9773, 0.4872], ["O", 0.5554, 0.7542, 0.3384], ["Al", 0.3918, 0.0569, 0.528], ["Al", 0.5768, 0.5092, 0.4527], ["Al", 0.1072, 0.9403, 0.6435], ["Al", 0.1752, 0.2401, 0.796], ["Al", 0.2562, 0.114, 0.7383], ["Al", 0.1477, 0.7208, 0.5721], ["H", 0.4479, 0.5191, 0.2703], ["H", 0.2827, 0.4533, 0.2721], ["H", 0.5162, 0.3666, 0.1952], ["H", 0.344, 0.2683, 0.1992], ["H", 0.7256, 0.2279, 0.8699], ["H", 0.4685, 0.6557, 0.8954], ["H", 0.2918, 0.0223, 0.915], ["H", 0.8296, 0.0649, 0.8875]]}, "definitions": "The barrier for holes is the channel's valence edge less the insulator's, and that for electrons is the insulator's conduction edge less the channel's. By our own rule, the glass's valence edge passes over one filled level for every 20 anions, which in oxides usually puts it 0.2 to 0.7 eV under the highest, and with nitrogen can put it further. Its conduction edge passes over up to as many empty levels that are spread over fewer than ten atoms.", "run_times": ["r²SCAN and HSE06 on the channel in our DFT code, 2 runs (3 to 12 atoms): 22 to 28 s each on 16 vCPUs (AMD EPYC, Intel Xeon).", "melt, quench and vibrations of the glass with PET-MAD, 6 runs (130 atoms): 1,934 to 3,005 s each on 4 vCPUs (AMD EPYC).", "r²SCAN relaxation of the glass in our DFT code, 6 runs (130 atoms): 76 to 394 s each on 16 vCPUs (AMD EPYC, Intel Xeon).", "levels of the glass in our DFT code, once with HSE06 and twice with dielectric-dependent PBE0, 6 runs (130 atoms): 138 to 437 s each on 16 vCPUs (AMD EPYC, Intel Xeon).", "melt and quench of the film with PET-MAD, 16 runs (151 atoms): 1,506 to 2,755 s each on 4 vCPUs (AMD EPYC, Intel Xeon).", "relaxation of the sheet on the film with PET-MAD and D3, 16 runs (187 atoms): 468 to 978 s each on 4 vCPUs (AMD EPYC, Intel Xeon).", "r²SCAN+rVV10 relaxation of the stack in our DFT code, 16 runs (187 atoms): 49 to 110 s each on 16 vCPUs (AMD EPYC, Intel Xeon)."]}